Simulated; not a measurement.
{"formula": "AgTaO3", "space_group": "Pnma", "property": "electric field gradients and quadrupole couplings", "method": {"name": "r²SCAN", "program": "dft", "known_error": "In our tests on 74 crystals, 83 quadrupole couplings of various elements lay typically 10% from the measured ones, and within 25% four times in five, though small ones can be far off."}, "notes": ["The gradients are for atoms at rest. Vzz is the tensor's principal value of largest size. A coupling is the size of eQVzz/h, for the isotope's tabulated quadrupole moment Q (Stone, IAEA, INDC(NDS)-0833, 2021). A site's number counts its element's sites in the structure's order.", "Spin–orbit coupling is left out, which can move the gradients at and beside Ta. In our tests it moved some heavy elements' by next to nothing, and Bi's in Bi₂Se₃ by over half.", "The remaining notes are on the crystal's structure and ground state.", "r²SCAN puts Cu's and Ag's filled d levels too high, so such a compound's gap is typically 0.8 to 1.5 eV too narrow, and can close."], "caution": "Some of these results are doubtful; see the notes after them.", "values": {"sites": {"Ag": {"Vzz_1e21_V_per_m2": -3.4, "asymmetry": 0.9}, "Ta": {"Vzz_1e21_V_per_m2": 0.61, "asymmetry": 0.94, "isotope": "181Ta", "quadrupole_coupling_size_MHz": 46.5, "highest_NQR_line_MHz": 9.02}, "O1": {"Vzz_1e21_V_per_m2": -1.18, "asymmetry": 0.96, "Vzz_axis": "at 88° to its shortest bond (to Ta)", "isotope": "17O", "quadrupole_coupling_size_MHz": 0.73, "highest_NQR_line_MHz": 0.194}, "O2": {"Vzz_1e21_V_per_m2": 1.16, "asymmetry": 0.69, "Vzz_axis": "towards a neighbouring Ta", "isotope": "17O", "quadrupole_coupling_size_MHz": 0.719, "highest_NQR_line_MHz": 0.2}}}, "structure": {"cell": {"a": 5.585, "b": 7.851, "c": 5.525}, "sites": [["Ag", "4c", 0.0078, 0.25, 0.4983], ["Ta", "4a", 0, 0, 0], ["O", "4c", 0.4925, 0.25, 0.5585], ["O", "8d", 0.2233, 0.5295, 0.7226]], "relaxed_in": "r²SCAN", "starting_structure": "a calculated one from the Open Quantum Materials Database"}, "ground_state": {"method": "r²SCAN", "program": "dft", "energy_above_hull_meV_per_atom": 0, "magnetic_order": "none"}, "notes_on_the_results": {"notes": ["By Löwdin's projections, O1's p orbital along the axis of Vzz holds 1.69 electrons, and the two across it 1.66 each on average; O2's p orbital along the axis of Vzz holds 1.63 electrons, and the two across it 1.69 each on average. These counts move charge from anions to cations, so they compare only between sites with like neighbours, and to about 0.03 electron. In our tests an imbalance of under 0.2 electron followed the gradient poorly.", "Where the asymmetry is near 1, Vzz's sign and axis say little."]}, "run_times": {"this_property": ["r²SCAN single point with electric field gradients (20 atoms, 150 k-points): 19 s on 4 vCPUs (AMD EPYC).", "r²SCAN single point (20 atoms, 150 k-points): 27 s on 4 vCPUs (AMD EPYC).", "Together these used 3.1 vCPU-minutes."]}}